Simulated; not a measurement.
{"property": "migration barrier, by several methods", "host": "TiO2", "host_structure": "rutile", "defect": "interstitial F", "charge": -1, "unpaired_electrons": 0, "definition": "The highest point of the lowest path that was found on which the guest can travel without end in at least one direction, counted from the defect's lowest form (a form is a relaxed local minimum), at a fixed charge and spin. As for diffusion in equilibrium, the path needn't pass through that form, though a guest that starts there has to get out of it first. The guest may take a host atom's site while that atom stays beside it (within 3.3 Å for the lowest form, unless the path has a lower one, and about 4.5 Å on the way, or 0.3 Å more in the larger cell). It leaves out the energy to form the defect, and any trapping at others. That path is r²SCAN's, for travel along [0 0 1]. A rough first look in r²SCAN tried the charges +1 and −1. This one was taken as the lowest of those over part of the gap. It needn't be the stable one at a given Fermi level.", "in_every_method": "The structures are r²SCAN's, in fixed supercells on the host's r²SCAN lattice, and the other methods' values are at those. A method shares the doubts of those that it builds on. There is no zero-point, thermal or spin–orbit term, and the two functionals have no added dispersion term. The values are for supercells with no spin polarisation, and a state with opposite moments on two parts of the defect can be lower. A charged cell has a uniform background, and no correction, which would nearly cancel in a barrier.", "check_against_measurements": "The only measured barriers of interstitials in oxides were of H, Li and He in TiO₂, SnO₂ and In₂O₃. The methods agreed far better with each other than with those. The search can miss a lower form or path, which no later method would mend, and a measured barrier can include trapping or be along a harder direction.", "methods": [{"method": "r²SCAN", "program": "dft", "how": "Plane-wave PAW DFT, on the host's r²SCAN lattice, with the supercell fixed and all atoms free. Forms were relaxed from many starts and joined by climbing-image elastic bands, in r²SCAN at 420 eV, in 72 sites with one mean-value k-point. The search then went on from its low forms and hops in 270 sites with one mean-value k-point. In all it took 103 relaxations and 90 bands in r²SCAN. r²SCAN's barrier is from single points on the deciding structures, at 520 eV with 2×2×2 k-points. Those runs were made earlier, and aren't among the times below.", "known_error": "It missed 5 measured barriers in oxides by 0.42 eV on average (at worst 1.16 too low).", "doubts": ["Some of these results are doubtful; see the notes after them."], "barrier_eV": 0.26, "notes_on_the_results": {"doubts": ["In r²SCAN a form with the displaced host atom further from the guest, or the host further rearranged, lies up to 0.2 eV below the lowest compact form. It isn't the zero here, so the barrier may be too low by that much, or the defect may break up before it travels."]}}, {"method": "HSE06", "program": "dft", "how": "r²SCAN's value, plus the change from r²SCAN to HSE06 in self-consistent single points, in 72 sites at 520 eV with one mean-value k-point.", "known_error": "It missed 5 measured barriers in oxides by 0.44 eV on average (at worst 1.17 too low).", "barrier_eV": 0.29}, {"method": "RPA+ on r²SCAN's orbitals", "program": "dft", "how": "r²SCAN's value, plus the change from r²SCAN to exact exchange with random-phase correlation and a local short-range correction, evaluated once on r²SCAN's orbitals. That is for the whole cell of 72 sites at 500 eV, without the cores' correlation, at the one k-point (½, ½, 0).", "known_error": "It missed 5 measured barriers in oxides by 0.47 eV on average (at worst 1.16 too low). Another k-point moved its change by up to 0.24 eV in a test with a small gap, and by 0.03 or less in four others.", "barrier_eV": 0.26, "each_run_with_its_scf": ["11.8 minutes on 32 vCPUs, with 17 GiB", "11.1 minutes on 32 vCPUs, with 18 GiB"]}, {"method": "RPA+ on HSE06's orbitals", "program": "dft", "how": "HSE06's value, plus the change from HSE06 to exact exchange with random-phase correlation and a local short-range correction, evaluated once on HSE06's orbitals. That is for the whole cell of 72 sites at 500 eV, without the cores' correlation, at the one k-point (½, ½, 0).", "known_error": "It missed 5 measured barriers in oxides by 0.47 eV on average (at worst 1.16 too low). Other k-points moved its change by up to 0.05 eV in five hops in Si and Ge.", "barrier_eV": 0.25, "each_run_with_its_scf": ["13.8 minutes on 32 vCPUs, with 22 GiB", "13.9 minutes on 32 vCPUs, with 22 GiB"]}, {"method": "CCSD(T) embedded in RPA+", "program": "dft", "how": "The value in RPA+ on HSE06's orbitals, plus the change when coupled cluster with singles, doubles and perturbative triples replaces it for 80 electrons on and around 1 F, 5 O and 4 Ti, in the same cell and at the same k-point. It keeps about 8 to 11 virtual natural orbitals for each occupied one, with an MP2 correction for more. The rest of the crystal stays in RPA+.", "known_error": "It missed 5 measured barriers in oxides by 0.46 eV on average (at worst 1.13 too low). A larger region or more virtual orbitals moved it by up to 0.03 eV in five simple closed-shell hops.", "barrier_eV": 0.23, "each_run_with_its_scf_and_rpa": ["69.2 minutes on 60 vCPUs, with 43 GiB", "53.5 minutes on 60 vCPUs, with 43 GiB"]}], "warnings_in_those_runs": {"correlation_precision": "With these settings, the correlated method runs partly below double precision."}, "structures": {"about": "r²SCAN's places in the smaller cell, in Å, of the atoms near the change, at the minimum and then at the saddle, where like atoms are paired by nearness. The saddle needn't lie beside the minimum, so the arrows needn't show a single hop, and an atom's periodic image may be nearer to the guest than the place that is shown. A star marks CCSD(T)'s region.", "unit_cell_ang": [[4.597, 0.0, 0.0], [0.0, 4.597, 0.0], [0.0, 0.0, 2.953]], "supercell_ang": [[9.194, 0.0, 0.0], [0.0, 9.194, 0.0], [4.597, 4.597, 8.86]], "atoms": ["F* 0.00 0.00 0.00 → 0.51 -0.09 -0.80", "O* -1.82 1.05 0.01 → -1.12 0.86 0.20", "Ti* -1.58 -0.26 1.44 → -1.69 -0.42 1.55", "Ti* -3.64 1.74 0.01 → -3.79 1.82 0.01", "Ti* -1.59 -0.26 -1.42 → -1.39 -0.32 -1.39", "Ti* 0.87 2.02 0.01 → 0.63 1.77 -0.03", "O* 1.68 1.07 -1.50 → 1.93 1.36 -1.57", "O* -3.21 0.87 1.72 → -3.15 0.96 1.58", "O* -3.21 0.87 -1.71 → -3.01 1.00 -1.50", "O* -0.25 -1.85 -1.50 → -0.36 -2.01 -1.52", "O 2.15 -1.29 0.01 → 2.25 -1.39 0.04", "O -0.24 -1.85 1.51 → -0.19 -1.74 1.45", "O -2.55 3.37 0.01 → -2.50 3.31 0.02", "Ti 3.06 -0.38 -1.46 → 2.89 -0.28 -1.48", "O -2.44 -1.35 0.00 → -2.45 -1.27 0.00", "O 1.68 1.07 1.51 → 1.58 0.98 1.45", "O -0.70 0.54 -2.90 → -0.67 0.54 -2.95", "O -0.19 2.79 1.45 → -0.14 2.83 1.49", "O -0.19 2.79 -1.44 → -0.20 2.77 -1.47", "Ti 0.76 -2.67 0.01 → 0.74 -2.75 0.01", "O -0.70 0.54 2.91 → -0.69 0.54 2.95", "O 2.10 -1.30 -2.93 → 2.05 -1.23 -2.91", "Ti 0.74 1.93 -2.93 → 0.79 2.07 -2.99"]}, "run_times": ["r²SCAN single point, in the DFT code, 2 runs (73 atoms): 8 to 10 s each on 16 vCPUs (AMD EPYC).", "HSE06 single point, in the DFT code, 2 runs (73 atoms): 28 to 32 s each on 16 vCPUs (AMD EPYC).", "RPA+ single point on r²SCAN's orbitals, in the DFT code, 2 runs (73 atoms): 667 to 708 s each on 32 vCPUs (AMD EPYC).", "RPA+ single point on HSE06's orbitals, in the DFT code, 2 runs (73 atoms): 831 to 834 s each on 32 vCPUs (AMD EPYC).", "CCSD(T) within RPA+ single point on HSE06's orbitals, in the DFT code, 2 runs (73 atoms): 3,208 to 4,151 s each on 60 vCPUs (Intel Xeon)."]}